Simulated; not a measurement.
{"formula": "La2RhBi4", "space_group": "P-4m2", "property": "surface energy and work function", "of": {"face": "(1 0 1)", "terminations": ["half a plane of Bi, with Bi at 0.95 Å and RhBi at 1.52 Å beneath it as cut", "half a plane of Bi, with Bi at 0.57 Å and La at 1.53 Å beneath it as cut"]}, "method": {"name": "r²SCAN+rVV10 on a slab", "program": "dft", "known_error": "In our r²SCAN tests, work functions were 0.2 eV too low on average and up to 0.7 (37 faces of 16 crystals), and five elements' mean surface energies within 21% of measurement; compounds' are untested."}, "notes": ["The surface stress is rough: in our test on one face of a metal, it went from 0.8 to 1.9 N/m with the mesh and the thickness.", "The cut leaves half of one plane on each side, and a face that ends in a whole plane can have very different values.", "The cut breaks 12.9 La–Bi (3.40 to 3.59 Å), 4.0 Bi–Bi (3.27 Å), 2.0 La–Rh (3.23 Å) and 2.0 Rh–Bi (2.67 Å) bonds per nm², for the two new faces together.", "The slab's two sides differ, so its energy and stress are their means, and any pair of numbers is in the order of the terminations.", "The slab is bare and stoichiometric. A learned potential (PET-OMat) chose its cut and starting positions, from which r²SCAN+rVV10 relaxed it, with its middle held. A reconstruction may have been missed, and no other thickness was tried.", "The values leave out spin–orbit coupling."], "structure": {"cell": {"a": 4.63, "c": 9.824}, "sites": [["La", "2g", 0, 0.5, 0.2291], ["Rh", "1a", 0, 0, 0], ["Bi", "1c", 0.5, 0.5, 0.5], ["Bi", "1d", 0, 0, 0.5], ["Bi", "2g", 0, 0.5, 0.8638]], "relaxed_in": "r²SCAN+rVV10", "starting_structure": "a calculated one, made by putting other elements into a structure from the Materials Project or the Crystallography Open Database and relaxing it with the learned potential PET-OMat", "slab": {"atoms": 56, "thickness_A": 16.8, "surface_cell": {"a": 9.26, "b": 10.86, "gamma": 90.0}}}, "values": {"mean_surface_energy_J_per_m2": 0.89, "work_function_eV": [4.33, 3.99], "mean_tensile_surface_stress_averaged_over_directions_N_per_m": 0.8, "outer_atoms_move_out_from_slab_middle_A": [{"Bi": -0.13}, {"Bi": -0.05}]}, "ground_state": {"method": "r²SCAN+rVV10", "program": "dft", "energy_above_hull_meV_per_atom": 80, "magnetic_order": "none"}, "notes_on_the_results": {"notes": ["Another cut of this face gives 0.86 J/m², as the mean of its two sides."]}, "run_times": {"this_property": ["The learned potential PET-OMat, first guess at the structure, which DFT may not use (7 atoms): 12 s on 4 vCPUs (AMD EPYC).", "The learned potential PET-OMat, screening and relaxations of candidate slabs, 3 runs (at most 112 atoms): from 66 s (1 face) to 5.1 min (12 faces) on 16 vCPUs, summing to 7.3 min.", "r²SCAN+rVV10 relaxation in a fixed cell, 6 runs (cell with vacuum): from 22 s (14 atoms, 64 k-points, 5 steps) to 9.7 min (56 atoms, 16 k-points, 7 steps) on 16 vCPUs, summing to 22 min.", "r²SCAN+rVV10 single point, 12 runs: from 8 s (7 atoms, 1,008 k-points) to 3.0 min (28 atoms, 81 k-points, cell with vacuum) on 16 vCPUs, summing to 14 min.", "Together these used 12 vCPU-hours.", "These runs were for 6 cuts of its faces together."]}}